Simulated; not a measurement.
{"material": "amorphous Y₇₀Al₁₁Zr₁₀Hf₉ oxynitride with 12% N", "nominal_atomic_percent": {"Al": 4.39, "Hf": 3.59, "N": 7.21, "O": 52.87, "Y": 27.95, "Zr": 3.99}, "how_its_cells_were_made": "The learned potential PET-MAD-S 1.6 cooled 6 melts of about 98 atoms (starting temperature 3400 to 4200 K) at 75 to 260 K/ps, with its pressure corrected to DFT's, to 45% of their starting temperature, and then to 300 K in a few ps. VASP, in r²SCAN+rVV10 without spin, then relaxed each glass's atoms and volume at 0 K. Springs kept the hot anions from pairing. So fast a quench leaves more disorder than a real glass has, and the composition may really crystallise or unmix.", "cells": 6, "density": {"method": "The volume that VASP's r²SCAN+rVV10 gave after the learned potential's quench.", "known_error": "It was 4% from the measured density (root mean square) in 45 oxide glasses and dense films.", "g_per_cm3": 5.4}, "thermal_conductivity": {"method": "Calculated by the harmonic theory of Allen and Feldman, in r²SCAN+rVV10 without spin, by our plane-wave PAW DFT code. That relaxed each cell's atoms again at its volume, to 0.003 eV/Å, and found its force constants by perturbation theory, at 500 eV and Γ. They were interpolated to 4×4×4 wavevectors, with the long-ranged forces of the Born charges. A mode's diffusivity sums its couplings to the others by the heat flux, and we gave that sum's delta function a Gaussian's standard deviation of 1 to 1.1 meV, which is four spacings of the lower half of the modes. The modes have Bose–Einstein statistics, and the structure is frozen at every temperature. Anharmonicity, the long free paths of sound waves, any electrons' heat and a film's interfaces are left out.", "known_error": "It usually reads low, and it failed its check on films. For about 55 bulk oxide glasses at room temperature, it gave a median 0.8 of the measured value, and 0.65 to 1.1 for eight in ten. About a quarter of those were measured as diffusivities, which we multiplied by our own heat capacities. For 19 oxide and nitride films the median was 0.8 too, but that range was 0.5 to 1.6, and it predicted the changes between one laboratory's films no better than assuming none. In–Zn and In–Ga–Zn oxides read 0.45 to 0.75, and no oxide of Hf or Zr could be checked. Other temperatures are nearly unchecked, and the cold values can be much lower still, as Si₃N₄'s was at 100 K.", "numerical_tests": "In tests on three to fourteen oxide cells each, other k-points, a higher cutoff or HSE06 moved the value at 300 K by under 2%. Twice the atoms moved Al₂O₃'s by 2%, and SiO₂'s by −1 ± 8%. VASP's force constants, with our own sum, agreed within 3% in two cells.", "cautions": ["Some of these results are doubtful; see the notes after them."], "at_300_k_w_per_m_k": 0.885, "its_standard_error_over_the_cells": 0.008, "by_cell_at_300_k_w_per_m_k": {"1": 0.894, "2": 0.853, "3": 0.889, "4": 0.903, "5": 0.902, "6": 0.869}, "thermal_diffusivity_at_300_k_mm2_per_s": 0.383, "by_temperature_w_per_m_k": {"100 K": 0.466, "150 K": 0.636, "200 K": 0.753, "250 K": 0.831, "300 K": 0.885, "400 K": 0.95, "500 K": 0.985, "600 K": 1.0}, "notes_on_the_results": {"cautions": ["In cell 3, the Bragg reflections are near or over our limit for a glass, so there may be some crystalline order."]}}, "minimum_thermal_conductivity": {"method": "Cahill and Pohl's formula, for comparison, with the speeds of sound from Voigt's averages of VASP's r²SCAN+rVV10 elastic constants. For those a learned potential proposed how the ions follow a strain.", "known_error": "For about 75 oxides and nitrides, the value at 300 K was a median 1.0 times the measured one, and 0.7 to 1.6 for eight in ten. Such cells' Young's moduli average about a fifth under the measured ones, so the speeds are probably a tenth low.", "longitudinal_and_transverse_speeds_km_per_s": [5.42, 2.85], "at_300_k_w_per_m_k": 0.94, "at_high_temperature_w_per_m_k": 1.1}, "thermodynamics": {"method": "Our harmonic sums over the same r²SCAN+rVV10 modes of our DFT code, at constant volume.", "known_error": "They weren't checked against measurements. They leave out anharmonicity, expansion, the glass transition and the configurational entropy.", "heat_capacity_j_per_g_k": {"100 K": 0.18, "150 K": 0.273, "200 K": 0.343, "250 K": 0.393, "300 K": 0.428, "400 K": 0.472, "500 K": 0.496, "600 K": 0.511}, "vibrational_entropy_at_300_k_j_per_k_and_mole_of_atoms": 20.6, "zero_point_energy_mev_per_atom": 63.7}, "vibrations": {"method": "Our sums over the same harmonic r²SCAN+rVV10 modes and Allen–Feldman diffusivities of our DFT code, with the cells pooled. A participation ratio is 1 where all atoms share a mode's energy equally.", "known_error": "They weren't checked against measurements. In four cells of various glasses, VASP's wavenumbers agreed within about 5 cm⁻¹ (root mean square). So small a cell describes the lowest band poorly, and overstates a localised mode's participation ratio.", "columns": ["per cent of the modes", "their mean diffusivity in mm²/s", "per cent of the conductivity at 300 K", "their mean participation ratio at Γ", "per cent of the infrared intensity at Γ, by the Born charges of every cell"], "by_wavenumber_per_cm": {"0 to 50": [1.5, 1.044, 5.0, 0.21, 0.1], "50 to 100": [6.9, 0.617, 14.0, 0.27, 1.3], "100 to 150": [10.2, 0.508, 16.8, 0.29, 2.0], "150 to 200": [10.2, 0.46, 14.7, 0.35, 4.0], "200 to 250": [9.4, 0.373, 10.7, 0.4, 8.9], "250 to 300": [8.8, 0.307, 7.8, 0.42, 11.1], "300 to 350": [8.1, 0.275, 6.1, 0.38, 14.3], "350 to 400": [8.3, 0.285, 6.1, 0.34, 15.5], "400 to 450": [8.0, 0.283, 5.4, 0.33, 13.3], "450 to 500": [7.0, 0.28, 4.3, 0.31, 9.0], "500 to 550": [5.4, 0.285, 3.1, 0.3, 5.5], "550 to 600": [4.5, 0.303, 2.5, 0.28, 4.2], "600 to 650": [3.8, 0.254, 1.6, 0.22, 2.7], "650 to 700": [2.8, 0.211, 0.9, 0.16, 2.7], "700 to 750": [2.2, 0.135, 0.4, 0.11, 1.5], "750 to 800": [1.6, 0.1, 0.2, 0.07, 2.2], "800 to 850": [1.0, 0.072, 0.1, 0.04, 1.2], "850 to 900": [0.2, 0.038, 0.0, 0.03, 0.4]}}, "dielectric_response": {"method": "Perturbation theory in r²SCAN+rVV10 by our DFT code, on a shifted 2×2×2 mesh, with the ions' part from the harmonic modes at Γ. One soft mode can dominate that part in a cell, so these are medians over every cell.", "known_error": "These weren't themselves checked against measurements. In 356 oxide cells both constants were a median 2% above those of a method in VASP, whose static constant erred by about 25% against measured oxides. That one was 1.6 to 1.8 times too high for five of nine films with much La or Zr, and only 0.4 to 0.6 of the four highest measured constants, those of Nb₂O₅, SrTa₂O₆, LaLuO₃ and a bismuth borate.", "electronic_dielectric_constant": 4.25, "static_dielectric_constant": 19.3, "mean_born_charges_e": {"Al": 2.68, "Hf": 4.54, "N": -2.96, "O": -2.43, "Y": 3.71, "Zr": 4.52}}, "notes_on_the_results": {"remarks": ["1 of the 6 melts showed Bragg peaks at first, and ended amorphous only when cooled again, faster."]}, "run_times": ["r²SCAN+rVV10 relaxation, perturbation theory with a field and Allen–Feldman sums in our DFT code, 6 runs (95 to 100 atoms): 488 to 628 s each on 16 vCPUs (AMD EPYC)."]}